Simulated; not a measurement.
{"formula": "Ti3Ni4Ge2Si2", "space_group": "Immm", "property": "relaxed structure and formation energy", "method": {"name": "r²SCAN", "program": "dft", "known_error": "On alloys and other crystals with few anions or none in our tests, it missed measured formation enthalpies by 0.05 eV per atom and volumes by 1.5% on average. Its competing phases and elements may have used any of our builds. Put on one zero, their energies agreed within 0.13 meV per atom in nine of ten, but about one magnetic run in fifty ended in another state."}, "notes": ["A learned potential took the relaxation's first steps, and DFT finished it. No distortion of lower symmetry was looked for, except any that an order of spins or orbitals brings, so the crystal may be unstable against one.", "The hull is built from a list of measured and predicted phases of these elements, in the same method. Most of those were relaxed by a learned potential and then loosely by DFT, which in a few left the potential's cell as it was.", "In our tests the cohesive energies of 22 transition metals missed by 0.4 eV per atom on average, and a compound carries its elements' errors in proportion.", "The states at the Fermi level are averaged over about 0.1 eV.", "A label such as Ti1 counts that element's sites, in the structure's order.", "Our list of phases has no other structure of this formula, so none was compared."], "values": {"formation_energy_eV_per_atom": -0.73, "energy_above_hull_meV_per_atom": 12, "cohesive_energy_eV_per_atom": 5.25, "band_gap_eV": 0.0, "states_at_fermi_level_per_eV_per_atom": 0.15, "unenhanced_sommerfeld_coefficient_mJ_per_K2_per_mol_of_atoms": 0.35, "density_g_per_cm3": 6.64, "volume_Å3_per_atom": 13.19, "magnetic_order": "none", "dimensions_of_bonding": 3, "is_polar": false, "nearest_neighbours_Å": {"Ni–Si": 2.29, "Ni–Ge": 2.32, "Ti–Si": 2.62, "Ti–Ni": 2.68}, "neighbours": {"Ti1": "2 Si at 2.62 Å and 4 Ge at 2.66 Å", "Ti2": "6 Ni (2 at 2.68 and 4 at 2.75 Å), 2 Si at 2.71 Å, 4 Ge at 2.74 Å and 1 Ti at 3.11 Å", "Ni": "3 Si (2 at 2.29 and 1 at 2.30 Å), 1 Ge at 2.32 Å, 3 Ni (1 at 2.53 and 2 at 2.59 Å) and 3 Ti (1 at 2.68 and 2 at 2.75 Å)", "Ge": "2 Ni at 2.32 Å, 1 Ge at 2.54 Å and 6 Ti (2 at 2.66 and 4 at 2.74 Å)", "Si": "6 Ni (4 at 2.29 and 2 at 2.30 Å) and 3 Ti (1 at 2.62 and 2 at 2.71 Å)"}, "shortest_distances_of_other_pairs_Å": {"Si–Si": 3.73, "Ge–Si": 3.74}, "lowest_mixture_of_other_formulas": [{"formula": "TiNiGe", "space_group": "F-43m", "share_of_atoms": 0.455, "formation_energy_eV_per_atom": -0.749, "structure_is_by_analogy": true}, {"formula": "Ti13Ni40Si31", "space_group": "P6/mmm", "share_of_atoms": 0.283, "formation_energy_eV_per_atom": -0.708, "structure_is_from": "the Materials Project"}, {"formula": "TiNiSi", "space_group": "Pnma", "share_of_atoms": 0.232, "formation_energy_eV_per_atom": -0.867, "structure_is_from": "the Materials Project"}, {"formula": "Ge", "share_of_atoms": 0.03}], "energy_above_that_mixture_meV_per_atom": 12}, "structure": {"cell": {"a": 3.73, "b": 6.333, "c": 12.28}, "sites": [["Ti", "2a", 0, 0, 0], ["Ti", "4j", 0.5, 0, 0.3735], ["Ni", "8l", 0, 0.3004, 0.3185], ["Ge", "4h", 0, 0.2003, 0.5], ["Si", "4i", 0, 0, 0.2137]], "relaxed_in": "r²SCAN", "before_relaxation": {"source": "a calculated one from the Open Quantum Materials Database", "space_group": "Immm", "cell": {"a": 3.745, "b": 6.379, "c": 12.374}, "sites": [["Ti", "2a", 0, 0, 0], ["Ti", "4j", 0.5, 0, 0.3737], ["Ni", "8l", 0, 0.3002, 0.3189], ["Ge", "4h", 0, 0.2003, 0.5], ["Si", "4i", 0, 0, 0.2137]]}}, "notes_on_the_results": {"notes": ["The formation energy is relative to ω-Ti (lower in r²SCAN than its usual form), ferromagnetic fcc Ni, diamond Ge and diamond Si.", "No lower state came from starting with parallel spins.", "It has no gap, as the valence and conduction bands overlap, by at least 0.22 eV."]}, "run_times": {"relaxation_and_ground_state": ["The learned potential PET-OMat, first guess at the structure, which DFT may not use (11 atoms): 9 s on 4 vCPUs (AMD EPYC).", "r²SCAN single point, 5 runs (11 atoms): from 10 s (240 k-points, light settings) to 24 s (648 k-points) on 4 vCPUs (AMD EPYC), summing to 86 s.", "r²SCAN relaxation (11 atoms, 128 k-points, 6 steps): 15 s on 4 vCPUs (AMD EPYC).", "r²SCAN relaxation (11 atoms, 240 k-points, 3 steps): 9 s on 16 vCPUs (AMD EPYC).", "r²SCAN single point with band energies, 2 runs (11 atoms, 432 k-points): 17 s (bands at 249 k-points) and 25 s (bands at 817 k-points) on 16 vCPUs (AMD EPYC).", "r²SCAN single point with band energies, 2 runs (11 atoms, 432 k-points): 14 s (bands at 16 k-points) and 18 s (bands at 27 k-points) on 4 vCPUs (AMD EPYC).", "Together these used 23 vCPU-minutes."]}}